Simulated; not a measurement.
{"material": "rutile TiO₂ with 1 Sn for Ti in 8 formula units, stress-free", "wanted": "its permittivity, soft modes and gap, as a capacitor's dielectric", "series": ["rutile TiO₂ with 1 M for Ti in 8 formula units, stress-free: M changes", "rutile TiO₂ with n times 1 Sn for Ti, in the lowest arrangement found, stress-free: the share changes", "rutile TiO₂ with n times 1 Sn for Ti, with its cations in a quasi-random order, stress-free: the share changes"], "method": "Plane-wave PAW DFT in VASP 6.6.1 (a patched build, r10), at 0 K and without spin, in a neutral periodic cell, Ti₇SnO₁₆. It has a cutoff of 600 eV, mostly the GW potentials, a correction for Pulay stress, and 16 k-points, moved a quarter of a step off Γ. The learned potential PET-MAD searched for distortions from 34 shaken starts, and PBEsol relaxed its lowest minimum. Each functional relaxed the atoms and the lattice itself, and went on downhill wherever a vibration at Γ was unstable, alone or with a strain, whose stiffness was taken from the learned potential. So only distortions with this cell's period were tried. Force constants are by central differences: along all 69 directions in PBEsol, and along the soft and polar ones (12 in r²SCAN+rVV10 and 17 in the LDA) in the others, with PBEsol's between the rest. Optical permittivities and Born charges are by perturbation theory, which VASP doesn't have for meta-GGAs. So each permittivity that is labelled r²SCAN+rVV10 has that functional's structure and forces, but PBEsol's optical part and Born charges on that structure. For fields of 1 MV/cm, the atoms are relaxed at fixed strain under the field's forces on their zero-field Born charges, with the symmetry that the field leaves. Gaps are on a finer mesh through Γ. A hybrid's is for the r²SCAN+rVV10 structure, as PBEsol's gap there plus the hybrid's change from it on a coarse mesh. The dielectric-dependent hybrid is PBE0 with its share of exact exchange set to 1 over PBEsol's mean optical permittivity there.", "definitions": "Permittivities are relative and at fixed strain, for one domain with classical ions at 0 K, and have no part from moving walls, hopping defects or carriers. a, b and c are the conventional axes of the ideal rutile structure, as this cell deforms them. Where it shears them, values along a, b and c are along the three perpendicular directions that lie nearest to them. A mean is a third of the trace. A numerical range is for every force constant being 0.1 eV/Å² stiffer or softer, and a permittivity is given as over a value where a direction that carries a dipole is too flat to resolve. The permittivity between two fields is the change in electric displacement over the change in field, each applied to the relaxed cell. An axis's soft mode is the lowest transverse vibration that gives at least a tenth of the ions' permittivity along it, or else the one that gives most. Where several give about a tenth, a slight change in the forces can change which that is. A negative frequency is an imaginary one. A polar distortion is one that allows a polarisation which the ions on their ideal sites wouldn't, and may be only a dopant's off-centring. Shifts are from the nearest ideal sites, less the anions' mean shift. Their polarisation has no part from the electrons, and includes that of the atoms that move around a dopant or vacancy, which isn't ferroelectricity. Space groups hold within 0.012 Å, and coordinations are Hoppe's effective ones. A cell's framework is the bonds of the cations on Ti's sites, up to 1.3 times each one's mean length. The cell counts as its phase while it keeps most of the ideal framework's bonds, gains few others, and keeps roughly its shape, so it may be tilted, distorted, or rebuilt around a dopant.", "known_errors": ["Against measurements, where the first method is judged by marks that were set beforehand. In these checks alone, a cell with any polar distortion counts as having a 1/ε of 0, since none of the measured crystals is ferroelectric.", "1/ε of rutile, anatase, SnO₂ and GeO₂ at room temperature, in r²SCAN+rVV10, PBEsol and the LDA: 7 values are off by a mean 27%, 31% and 21%, or with signs −23%, −31% and −19% (mark 20%). That misses.", "1/ε of rutile, titanates and BaZrO₃ under 50 K, in r²SCAN+rVV10, PBEsol and the LDA: 6 values are off by a mean 32%, 49% and 31%, or with signs −27%, −49% and −2.7% (mark 20%). That misses.", "1/ε between undoped oxides or their axes, in r²SCAN+rVV10, PBEsol and the LDA: 20 changes are off by 23%, 24% and 26% of their mean size (mark 50%); the sign is right in 20, 20 and 20 of 20 (mark 80%). That passes. Scored again afterwards, with each polar cell's own permittivity: 20 changes are off by 24%, 26% and 26% of their mean size; the sign is right in 20, 19 and 20 of 20.", "1/ε with doping or alloying, in rutile, perovskites and MgO, where Al in rutile has only a sign, in r²SCAN+rVV10, PBEsol and the LDA: 7 changes are off by 132%, 122% and 136% of their mean size (mark 50%); the sign is right in 8, 5 and 7 of 10 (mark 80%). That misses. Scored again afterwards, with each polar cell's own permittivity: 7 changes are off by 62%, 72% and 63% of their mean size; the sign is right in 8, 6 and 7 of 10.", "SrTiO₃'s permittivity between ±1 MV/cm at room temperature, from a fit that is probably extrapolated, and which of two directions in rutile a field lowers more, in r²SCAN+rVV10, PBEsol and the LDA: 1 value is off by 39%, 54% and 17%, or with signs 39%, 54% and 17% (mark 30%); the sign is right in 1, 1 and 1 of 1 (mark 100%). That misses.", "Undoped oxides' soft modes at room temperature, in r²SCAN+rVV10, PBEsol and the LDA: 11 values are off by a mean 17%, 27% and 15%, or with signs −14%, −27% and −9% (mark 15%). That misses.", "Undoped oxides' lattice constants at room temperature, in r²SCAN+rVV10, PBEsol and the LDA: 12 values are off by a mean 0.2%, 0.3% and 1.2%, or with signs −0.2%, −0.3% and −1.2% (mark 0.5%). That passes.", "Undoped oxides' optical permittivity, which for the first method is PBEsol's on its structure, in r²SCAN+rVV10, PBEsol and the LDA: 7 values are off by a mean 15%, 16% and 15%, or with signs 15%, 16% and 15% (mark 10%). That misses.", "Undoped oxides' gaps, mostly optical ones, in HSE06, the dielectric-dependent hybrid, r²SCAN+rVV10, PBEsol and the LDA: 18 values are off by a mean 8%, 6%, 29%, 42% and 40%, or with signs −2.6%, 3.0%, −29%, −42% and −40% (mark 10%); 11 changes are off by 38%, 20%, 38%, 48% and 43% of their mean size (mark 50%); the sign is right in 10, 11, 10, 9 and 10 of 11 (mark 80%). That passes.", "Undoped rutile TiO₂ is much too soft here. Its permittivity in r²SCAN+rVV10 is about 270 along a and 440 along c, against a measured 90 and 167 at room temperature, and 115 and 251 at 4 K (Samara and Peercy). So it probably turns polar too readily with strain or dopants. In PBEsol even the stress-free crystal distorts, by its vibration at (½, ½, ¼), which the real one doesn't.", "A ferroelectric cell's permittivity is that of one frozen domain. So a dopant or strain that makes it more polar can lower it here, and yet raise it at room temperature, by bringing the Curie point nearer. No such permittivity has a check against measurements.", "A finer k-mesh moved a soft mode's force constant by up to 0.1 eV/Å² in rutile, anatase and SrTiO₃, which is about 3% of a permittivity of 100, and 30% of one of 1,000. Equivalent axes can differ by as much. Four cases were repeated whole on finer meshes, which moved their gaps by under 1%.", "In the first 63 repeats in Quantum ESPRESSO, with other potentials, PBEsol's 1/ε differed by a median 3%. Soft crystals differed more: KTaO₃'s permittivity was about 330 here and 2,500 there, and BaO's 109 and 75.", "A doped cell is one arrangement, and not an average over them. So the arrangement, and the cell's shape, can decide the sign of a change, and of a trend with the share.", "The learned potential slightly favours polar forms. Of the first 135 cells that were searched again from another seed, two ended lower, by 1 and 4 meV per formula unit. "], "principal_static_permittivities": {"r²SCAN+rVV10": [177, 223, 374]}, "its_share_of_the_ions'_permittivity": {"r²SCAN+rVV10": [0.5, 0.5, 0.57]}, "gap_eV": {"r²SCAN+rVV10": 2.29, "HSE06": 3.53, "dielectric-dependent hybrid": 3.21}, "dielectric-dependent_hybrid's_share_of_exact_exchange": 0.138, "space_group": {"r²SCAN+rVV10": "C2/m", "PBEsol": "C2/m", "LDA": "C2/m"}, "a_b_c_A": {"r²SCAN+rVV10": [4.61, 4.61, 2.983]}, "angles_deg": {"r²SCAN+rVV10": [90.0, 90.0, 90.1]}, "volume_per_formula_unit_A3": {"r²SCAN+rVV10": 31.69}, "what_explains_them_in_r²SCAN+rVV10": {"by_element": {"Ti": {"shortest_bond_A": 1.901, "coordination": 5.9, "largest_shift_A": 0.1}, "Sn": {"shortest_bond_A": 2.031, "coordination": 6.0, "largest_shift_A": 0.0}, "O": {"largest_shift_A": 0.09}}, "framework's_bonds": {"ideal": 48, "lost": 0, "new": 0}, "valence_edge": {"elements'_shares": {"O": 0.98}}, "conduction_edge": {"elements'_shares": {"Ti": 0.93, "O": 0.06}}}, "changes": {"from": "rutile TiO₂, stress-free", "the gap, in eV": {"r²SCAN+rVV10": 0.08, "HSE06": 0.13, "dielectric-dependent hybrid": 0.21, "methods_agree_on_the_sign": "yes"}}, "r²SCAN+rVV10_structure": {"cell_A": [[4.604, 4.604, 0.0], [4.615, -4.615, 0.0], [-4.609, 0.005, -5.965]], "fractional_positions": {"Ti": "0.3794 0.8933 0.7587; 0.8706 0.3567 0.7413; 0.2519 0.2595 0.5039; 0.6250 0.1250 0.2500; 0.9981 0.9905 0.9961; 0.7501 0.7391 0.5002; 0.4999 0.5109 0.9998", "Sn": "0.1250 0.6250 0.2500", "O": "0.3737 0.1791 0.7475; 0.3735 0.5692 0.7471; 0.0556 0.7566 0.5138; 0.4582 0.7566 0.5138; 0.1250 0.3138 0.2501; 0.1250 0.9362 0.2499; 0.1944 0.4934 0.9862; 0.8763 0.0709 0.7525; 0.8765 0.6808 0.7529; 0.5545 0.2486 0.4977; 0.9433 0.2486 0.4977; 0.6248 0.4303 0.2497; 0.3067 0.0014 0.0023; 0.6955 0.0014 0.0023; 0.6252 0.8197 0.2503; 0.7918 0.4934 0.9862"}}, "run_times": ["a search with the learned potential PET-MAD, 6 runs (24 atoms): 56 to 127 s each on 16 vCPUs (AMD EPYC, Intel Xeon).", "PBEsol relaxation in VASP, 14 runs (24 atoms): 60 to 585 s each on 16 vCPUs (AMD EPYC, Intel Xeon).", "PBEsol forces on displaced atoms in VASP, 14 runs (24 atoms): 512 to 1,558 s each on 16 vCPUs (AMD EPYC, Intel Xeon).", "r²SCAN+rVV10 relaxation in VASP, 7 runs (24 atoms): 355 to 1,492 s each on 16 vCPUs (AMD EPYC, Intel Xeon).", "PBEsol permittivity and Born charges by perturbation theory in VASP, 5 runs (24 atoms): 752 to 1,631 s each on 16 vCPUs (AMD EPYC, Intel Xeon).", "r²SCAN+rVV10 forces on displaced atoms in VASP, 11 runs (24 atoms): 641 to 1,157 s each on 16 vCPUs (AMD EPYC, Intel Xeon).", "r²SCAN+rVV10 relaxation under constant forces in VASP, 3 runs (24 atoms): 850 to 1,532 s each on 16 vCPUs (AMD EPYC).", "r²SCAN+rVV10 levels on a fine mesh in VASP (24 atoms): 510 s on 16 vCPUs (AMD EPYC).", "PBEsol relaxation under constant forces in VASP (24 atoms): 682 s on 16 vCPUs (Intel Xeon).", "PBEsol levels on a fine mesh in VASP, 7 runs (24 atoms): 222 to 384 s each on 16 vCPUs (AMD EPYC, Intel Xeon).", "LDA relaxation in VASP, 6 runs (24 atoms): 80 to 877 s each on 16 vCPUs (AMD EPYC, Intel Xeon).", "LDA forces on displaced atoms in VASP, 5 runs (24 atoms): 286 to 1,683 s each on 16 vCPUs (AMD EPYC, Intel Xeon).", "LDA permittivity and Born charges by perturbation theory in VASP (24 atoms): 1,804 s on 16 vCPUs (Intel Xeon).", "LDA relaxation under constant forces in VASP (24 atoms): 492 s on 16 vCPUs (AMD EPYC).", "LDA levels on a fine mesh in VASP (24 atoms): 297 s on 16 vCPUs (AMD EPYC).", "HSE06 single point in VASP, 6 runs (24 atoms): 572 to 915 s each on 32 vCPUs (AMD EPYC, Intel Xeon).", "dielectric-dependent hybrid single point in VASP (24 atoms): 730 s on 32 vCPUs (AMD EPYC)."]}